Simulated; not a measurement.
{"formula": "SnP4O11", "space_group": "P-1", "property": "orbital make-up of the electronic states", "method": {"name": "r²SCAN, with Löwdin's projections of the states", "program": "our DFT code", "known_error": "In our tests on 61 crystals, our DFT code and VASP agreed within 0.05 eV on a centre and 1 point on a share nine times in ten, but another choice of orbitals often changes a share by 10 to 60% of itself, and typically moves a centre by 0.1 eV, or by 0.3 for an early metal's d and 0.7 for a metal's p."}, "notes": ["Our DFT code projects the states on free atoms' orbitals, made orthogonal by Löwdin's method, and our own script averages over energy, so counts and shares are approximate.", "A shell's centre is the mean energy of the middle 80% of its filled states, over all its element's atoms, and its marks are the means around their 10% and 90% points. Its count includes its share of the bonds, so a formally empty shell has one too.", "Energies are from the valence-band top, and states are counted down to −12 eV, or −17 for Sn 5s. A shell may have gaps between its marks, so its centre is a mean and needn't be a level. Weight in a distant band can pull a mark far out, and the centre too.", "The shares of the highest filled and the lowest empty state are means over any states that are degenerate with them. Those within 0.3 eV can differ, since a flatter band nearby can outweigh that state.", "The rest of the states lies in shells that aren't named, such as most elements' outer s, or in no orbital, as between the atoms.", "These states are calculated without spin–orbit coupling, which would split Sn 5p.", "The remaining notes are on the crystal's structure and ground state.", "The gap in r²SCAN is typically 20 to 30% too narrow, by our tests."], "caution": "Some of these results are doubtful; see the notes after them.", "values": {"filled_shells": {"Sn 5s": {"electrons_per_atom": 1.8, "centre_eV": -2.79, "lower_mark_eV": -8.3, "upper_mark_eV": -0.1}, "Sn 5p": {"electrons_per_atom": 0.9, "centre_eV": -4.18, "lower_mark_eV": -7.4, "upper_mark_eV": -0.2}, "P 3p": {"electrons_per_atom": 1.1, "centre_eV": -6.8, "lower_mark_eV": -10.6, "upper_mark_eV": -2.7}, "O 2p": {"electrons_per_atom": 4.8, "centre_eV": -4.23, "lower_mark_eV": -8.3, "upper_mark_eV": -1.8}}, "shares_within_0.3_eV_of_the_valence_band_top_percent": {"Sn 5s": 45, "O 2p": 38, "Sn 5p": 9, "P 3p": 2, "the rest": 6}, "shares_within_0.3_eV_of_the_conduction_band_bottom_percent": {"Sn 5p": 54, "O 2p": 7, "P 3p": 2, "Sn 5s": 1, "the rest": 36}, "shares_of_the_highest_filled_state_percent": {"Sn 5s": 44, "O 2p": 41, "Sn 5p": 8, "P 3p": 2, "the rest": 5}, "shares_of_the_lowest_empty_state_percent": {"Sn 5p": 53, "O 2p": 7, "P 3p": 1, "Sn 5s": 1, "the rest": 38}}, "structure": {"cell": {"a": 9.881, "b": 9.846, "c": 10.289, "alpha": 72.36, "beta": 72.14, "gamma": 87.72}, "sites": [["Sn", "2i", 0.2293, 0.2916, 0.5113], ["Sn", "2i", 0.2716, 0.7274, 1.0341], ["P", "2i", 0.0249, 0.4182, 0.2771], ["P", "2i", 0.0529, 0.2557, 0.0747], ["P", "2i", 0.0741, 0.9566, 0.2468], ["P", "2i", 0.2744, 0.674, 0.5462], ["P", "2i", 0.2846, 0.9725, 0.3986], ["P", "2i", 0.3547, 0.2719, 0.9267], ["P", "2i", 0.4403, 0.5637, 0.7485], ["P", "2i", 0.424, 0.0576, 0.7679], ["O", "2i", 0.0781, 0.7562, 0.9604], ["O", "2i", 0.0735, 0.1044, 0.6835], ["O", "2i", 0.0776, 0.3045, 0.3798], ["O", "2i", 0.0708, 0.1296, 0.2009], ["O", "2i", 0.1448, 0.6154, 0.6852], ["O", "2i", 0.0715, 0.3892, 0.1206], ["O", "2i", 0.0552, 0.5712, 0.2475], ["O", "2i", 0.1428, 0.9408, 0.3743], ["O", "2i", 0.2953, 0.1072, 0.4282], ["O", "2i", 0.1741, 0.9187, 0.125], ["O", "2i", 0.2691, 0.6495, 0.4155], ["O", "2i", 0.1874, 0.2677, 0.9395], ["O", "2i", 0.288, 0.8412, 0.5322], ["O", "2i", 0.3272, 0.6045, 0.8603], ["O", "2i", 0.3523, -0.0872, 0.8361], ["O", "2i", 0.4033, 0.6118, 0.5977], ["O", "2i", 0.3987, 0.1579, 0.6402], ["O", "2i", 0.4042, 0.9585, 0.2646], ["O", "2i", 0.407, 0.3972, 0.2888], ["O", "2i", 0.4053, 0.1303, 0.8932], ["O", "2i", 0.4199, 0.391, 0.7805], ["O", "2i", 0.3826, 0.2839, 0.0535]], "relaxed_in": "r²SCAN", "starting_structure": "a calculated one from the Materials Project"}, "ground_state": {"method": "r²SCAN", "program": "our DFT code", "energy_above_hull_meV_per_atom": 26, "magnetic_order": "none"}, "notes_on_the_results": {"notes": ["What a shell has below the lowest energy that is counted, as in the 2s bands of N, O and F, is left out, so its count can be short. That limit may run through a band here, so the marks and centres of P 3p may depend on it.", "The remaining notes are on the crystal's structure and ground state.", "The crystal's relaxation moved far from the starting structure."]}, "run_times": {"this_property": ["Our DFT code, r²SCAN single point with density of states (64 atoms, 3×3×3 k-mesh, 6×6×6 k-mesh for the density of states): 2.9 min on 16 vCPUs (AMD EPYC)."]}}